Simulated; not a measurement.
{"formula": "CuNiF4", "space_group": "Cmmm", "property": "magnetic ordering temperature, exchange couplings and magnons", "method": {"name": "r²SCAN+U (U = 3 eV on Cu and 2.4 eV on Ni) fit to collinear orders' energies, with a classical Monte Carlo", "program": "The DFT code and UppASD 6.0.2", "known_error": "On oxides and fluorides with a U it was mostly too low, and came within a quarter of the measured ordering temperature for 7 of 9 in our first test but only 1 of 11 in a second, where it gave 0.1 to 2 times the measured one, and it was far too high for a ferromagnetic iodide."}, "notes": ["The couplings are from the energies of collinear orders, with the relaxed crystal held. 15 runs were made, in cells of up to 24 atoms. The k-meshes have 36 to 128 points.", "The Curie–Weiss temperature is much rougher than an ordering temperature, and can have the wrong sign where couplings compete.", "With a U the couplings and magnons may still be too strong. Classical spins order too low, which can hide that in the temperature.", "The remaining notes are on the crystal's structure and ground state.", "In our tests on five chlorides and bromides, the gap in r²SCAN with a U was up to 1.5 eV too narrow. We have tested no fluoride, whose gap may be several eV too narrow.", "r²SCAN+U can choose the wrong magnetic order, or give one to a crystal that really has none.", "Where Cu is beyond divalent, the gap and the moments can be false: r²SCAN with a U gave both to LaCuO₃, whose films are paramagnetic metals (Wang et al., arXiv:2504.07369, 2025)."], "caution": "Some of these results are doubtful; see the notes after them.", "values": {"curie_temperature_K": null}, "structure": {"cell": {"a": 6.387, "b": 6.599, "c": 3.166}, "sites": [["Cu", "2a", 0, 0, 0], ["Ni", "2c", 0.5, 0, 0.5], ["F", "4g", 0.2984, 0, 0], ["F", "4j", 0, 0.2027, 0.5]], "relaxed_in": "r²SCAN+U (U = 3 eV on Cu and 2.4 eV on Ni)", "starting_structure": "a calculated one from the Open Quantum Materials Database"}, "ground_state": {"method": "r²SCAN+U", "program": "dft", "energy_above_hull_meV_per_atom": 18, "magnetic_order": "ferrimagnetic"}, "notes_on_the_results": {"notes": ["Without a U, this fit gave KCuF₃ five times its measured temperature, so with spins on Cu none of the figures below is given as a value.", "They are fitted to E = −Σ J e·e over pairs of unit vectors, so a positive J favours parallel spins. There are 7 couplings, out to 5.6 Å, which take in those of longer bonds. Of the couplings, 2 are too small to tell from none, and taken as none. The fit has no separate term for one bond within that reach, at 5.58 Å, so its coupling is either missing or taken in by others. The model lacks a coupling between spins two steps apart along a row of neighbours, at 6.3 Å, which no order in a merely doubled cell can show. The fit misses the energies by 0.04 meV per spin, where those energies span 19 meV per spin. The spins are Cu 1.0 and Ni 2.0 μB, by the orders' net moments.", "The chief couplings in meV, each with the first atom's number of such neighbours and how their spins lie: Cu–Cu +0.22 (2 at 3.17 Å, parallel), −0.10 (8 at 5.58 Å, parallel); Ni–Ni −1.30 (2 at 3.17 Å, parallel); Cu–Ni −3.39 (4 at 3.56 Å, opposed), −1.30 (4 at 3.66 Å, opposed).", "All of one atom's couplings add up to: Cu +18.4, Ni +16.2 meV. In such a sum each counts as positive where it favours this order. In the model, parallel spins lie 19 meV per spin above this order, with the structure held.", "In the model this order is stable against every small turn, so no spiral, canting or other order lies lower. But the coupling that the model lacks, two steps along a row, can turn such an order into a spiral, and usually lowers the ordering temperature. So a spiral isn't ruled out for the crystal.", "In a classical Monte Carlo (UppASD) it orders at 48 K, against 67 K in mean field. The Curie–Weiss temperature is −66 K for these classical spins. In a ferrimagnet the Curie–Weiss temperature describes only the susceptibility far above the transition, and says little about the transition itself.", "Magnons, by UppASD's linear spin-wave theory without anisotropy: their band is 39 meV wide, and the stiffness D of ħω = Dq² is 121 meV Å², the geometric mean of three principal values that run from 64 to 270. That is an exchange stiffness A of 0.73 pJ/m.", "With the same couplings, quantum spins that all had one S would have mean-field and Curie–Weiss temperatures (S + 1)/S times as large as these classical ones. But the model's moments differ in size, and if the real spins do too, no such factor holds.", "The remaining notes are on the crystal's structure and ground state.", "The crystal's relaxation began in space group P2/m with 6 atoms in the primitive cell, and ended within 0.03 Å of the higher symmetry of space group Cmmm.", "Another structure of this formula, one built by analogy with a form of LiCoF₄, in space group P2_1/c, lies 17 meV per atom below the crystal."]}, "run_times": {"this_property": ["r²SCAN+U single point, 15 runs (spin-polarised): from 10 s (6 atoms, 128 k-points) to 28 s (24 atoms, 36 k-points) on 4 vCPUs (AMD EPYC), summing to 4.4 min.", "UppASD, classical Heisenberg Monte Carlo temperature scan with the model's ground state and spin waves (2 spins and 14 couplings per cell, supercells of some thousands of spins): 30 s on 16 vCPUs (AMD EPYC).", "Together these used 26 vCPU-minutes."]}}